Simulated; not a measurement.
{"formula": "La2Cu3", "space_group": "Cmcm", "property": "plasma frequency and Fermi velocity", "method": {"name": "r²SCAN", "program": "The DFT code and BoltzTraP2 26.3.1", "known_error": "In our tests on 28 metals, its plasma frequencies missed the measured ones by 13% in the median and were mostly too high, most of all in the magnets Fe and FeSn, at 1.7 and 2.6 times the measured."}, "notes": ["BoltzTraP2 interpolated the bands from 1152 irreducible k-points. The sums over the Fermi surface are at 300 K, without spin–orbit coupling. The plasma frequency is Drude's, unscreened. All electrons are taken to have one mean free path λ, which isn't calculated. Correlations that make electrons heavier are left out.", "These are the figures of the magnetic order that is given, and can change much with that order."], "caution": "The crystal's structure or ground state is in some doubt; see the notes after the results.", "values": {"plasma_frequency_eV": 3.51, "rms_fermi_velocity_1e5_m_per_s": 3.86, "resistivity_times_mean_free_path_1e-16_ohm_m2": 16.6, "lowest_plasma_frequency_eV": 2.78, "highest_plasma_frequency_eV": 4.37, "resistivity_times_mean_free_path_along_best_axis_1e-16_ohm_m2": 11.3, "resistivity_times_mean_free_path_along_worst_axis_1e-16_ohm_m2": 23.9, "spin_polarisation_of_current_percent": -6}, "structure": {"cell": {"a": 3.873, "b": 26.856, "c": 4.317}, "sites": [["La", "4c", 0, 0.069, 0.25], ["La", "4c", 0, 0.7983, 0.25], ["Cu", "4c", 0, 0.3846, 0.25], ["Cu", "4c", 0, 0.4769, 0.25], ["Cu", "4c", 0, 0.6642, 0.25]], "relaxed_in": "r²SCAN", "starting_structure": "a calculated one from the Alexandria database"}, "ground_state": {"method": "r²SCAN", "program": "dft", "energy_above_hull_meV_per_atom": 9, "magnetic_order": "ferromagnetic", "kind_of_order_is_decided_in_this_method": false}, "notes_on_the_results": {"notes": ["The plasma frequency is 4.37 eV along c, 3.16 along a and 2.78 along b, with a root mean square of 3.51.", "The resistivity times λ is 11.3 × 10⁻¹⁶ Ω m² along c, 19.9 along a and 23.9 along b, with a harmonic mean of 16.6.", "The mean plasma frequency is 2.40 eV for the majority spin and 2.56 eV for the minority spin, which add in squares. In these sums the two spins have 0.32 and 0.39 states per eV and atom, with root-mean-square velocities of 3.94 and 3.79 × 10⁵ m/s. With one relaxation time, the current's spin polarisation is 6%, in favour of the minority spin.", "The remaining notes are on the crystal's structure and ground state.", "The magnetic order is undecided, since a rougher run with opposed spins, which are slight within the atomic spheres, ended near or below parallel spins and wasn't followed up. DFT often gives a metal weak moments that the real one lacks, so this one's may not be real."]}, "run_times": {"this_property": ["r²SCAN single point with band energies, 9 runs (10 atoms, 560 k-points, spin-polarised): from 40 s (bands at 179 k-points) to 64 s (bands at 468 k-points) on 16 vCPUs (AMD EPYC), summing to 7.2 min.", "BoltzTraP2, band interpolation and Boltzmann transport, 4 runs (10 atoms): from 4 s (17 bands, 85 irreducible k-points) to 12 s (18 bands, 1,152 irreducible k-points) on 4 vCPUs (AMD EPYC), summing to 27 s.", "Together these used 2.0 vCPU-hours."]}}